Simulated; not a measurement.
{"formula": "RbLaSe4", "space_group": "P4/nbm", "property": "electric field gradients and quadrupole couplings", "method": {"name": "r²SCAN+rVV10", "program": "dft", "known_error": "In our tests on 74 crystals, 83 quadrupole couplings of various elements lay typically 10% from the measured ones, and within 25% four times in five, though small ones can be far off."}, "notes": ["The gradients are for atoms at rest. Vzz is the tensor's principal value of largest size. A coupling is the size of eQVzz/h, for the isotope's tabulated quadrupole moment Q (Stone, IAEA, INDC(NDS)-0833, 2021).", "The remaining notes are on the crystal's structure and ground state.", "The gap in r²SCAN+rVV10 is typically 20 to 30% too narrow, by our tests."], "values": {"sites": {"Rb": {"Vzz_1e21_V_per_m2": -2.72, "asymmetry": 0.0, "isotope": "87Rb", "quadrupole_coupling_size_MHz": 8.78, "highest_NQR_line_MHz": 4.39}, "La": {"Vzz_1e21_V_per_m2": 1.73, "asymmetry": 0.0, "Vzz_axis": "along c", "isotope": "139La", "quadrupole_coupling_size_MHz": 8.61, "highest_NQR_line_MHz": 1.85}, "Se": {"Vzz_1e21_V_per_m2": 55.6, "asymmetry": 0.06}}}, "structure": {"origin_choice": 2, "cell": {"a": 6.439, "c": 8.632}, "sites": [["Rb", "2a", 0.25, 0.25, 0], ["La", "2b", 0.25, 0.25, 0.5], ["Se", "8m", 0.1185, 0.8815, 0.2887]], "relaxed_in": "r²SCAN+rVV10", "starting_structure": "a calculated one from the Open Quantum Materials Database"}, "ground_state": {"method": "r²SCAN+rVV10", "program": "dft", "energy_above_hull_meV_per_atom": 7, "magnetic_order": "none"}, "run_times": {"this_property": ["r²SCAN+rVV10 single point with electric field gradients (12 atoms, 96 k-points): 22 s on 4 vCPUs (Intel Xeon)."]}}